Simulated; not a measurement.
{"formula": "RbMgMnCl6", "space_group": "C2", "property": "refractive index and optical absorption", "method": {"name": "r²SCAN+U+rVV10 by independent particles, moved to HSE06's gap, without excitons, local fields, phonons or spin–orbit coupling", "program": "dft", "known_error": "We have no test on magnets, and in our tests on 54 other crystals with direct gaps over 1.2 eV, it missed the refractive index measured below the gap by 3% on average."}, "notes": ["The onsets share the error of HSE06's gap. In our tests on 44 magnetic insulators of 3d metals, HSE06 missed the measured gap, mostly an edge of absorption, by 0.7 eV on average, and was usually too wide.", "Coordinates of k are in the reciprocal axes of the conventional cell.", "The remaining notes are on the crystal's structure and ground state.", "In our tests on five chlorides and bromides, the gap in r²SCAN with a U was up to 1.5 eV too narrow.", "r²SCAN+U+rVV10 can choose the wrong magnetic order, or give one to a crystal that really has none."], "caution": "Some of these results are doubtful; see the notes after them.", "structure": {"cell": {"a": 6.524, "b": 10.646, "c": 7.269, "beta": 92.59}, "sites": [["Rb", "2a", 0, 0, 0], ["Mg", "2b", 0, 0.6712, 0.5], ["Mn", "2b", 0, 0.3265, 0.5], ["Cl", "4c", 0.131, 0.4854, 0.6881], ["Cl", "4c", 0.1767, 0.1776, 0.6801], ["Cl", "4c", 0.1896, 0.8093, 0.7087]], "relaxed_in": "r²SCAN+U+rVV10 (U = 1.7 eV on Mn)", "starting_structure": "a calculated one from the Alexandria database"}, "values": {"refractive_index_at_long_wavelengths": 1.76, "electronic_permittivity": 3.11, "refractive_index_at_589_nm": 1.76, "refractive_index_at_589_nm_by_polarisation": {"at 30° from a": 1.54, "at 32° from c": 1.84, "along b": 1.88}, "birefringence_at_long_wavelengths": 0.205, "birefringence_at_589_nm": 0.339, "abbe_number": null, "onset_of_direct_absorption_at_1_per_μm_eV": 1.9, "onset_above_band_gap_eV": 0.05, "onset_of_direct_absorption_at_10_per_μm_eV": 2.64, "direct_absorption_at_589_nm_per_μm": 0.6, "efficiency_of_an_ideal_solar_cell_0.5_μm_thick_by_direct_absorption_percent": 13.9}, "ground_state": {"method": "r²SCAN+U+rVV10", "program": "dft", "energy_above_hull_meV_per_atom": 48, "magnetic_order": "ferromagnetic", "kind_of_order_is_decided_in_this_method": false}, "notes_on_the_results": {"notes": ["Every transition is moved up by 1.10 eV, which makes the least direct gap 1.90 eV, as in HSE06. The band gap in HSE06 is 1.85 eV, and without phonons nothing is absorbed between the two.", "The transition across r²SCAN+U+rVV10's least direct gap, at a point near k = (0.01, 0.6, 0.49), is weak: its Kane energy 2|p|²/m is 0.02 eV, as a mean over polarisations. No transition at that point up to 3.0 eV higher has a mean Kane energy of 1 eV.", "The polarisations' onsets lie close together: their spread, from where one reaches 1 per μm to where all do, is 0.08 eV.", "Up to 9 eV, the mean ε₂, smoothed by 0.1 eV, has 7 peaks, of which the lowest in energy and the most prominent are 0.41 at 2.0 eV, 1.9 at 2.7 eV, 1.9 at 4.9 eV and 1.7 at 6.3 eV.", "Light of 589 nm lies above the direct gap, so the index there is the real part of a complex one, which we haven't tested and which can change fast with the wavelength. The mean index rises by 0.1964 from 656 to 486 nm, for an Abbe number of 3.9, which doesn't count, since the crystal absorbs at or near those wavelengths.", "Sunlight (AM1.5G) offers 18.3 mA/cm² above the band gap of 1.85 eV, of which a film 500 nm thick on a mirror, with no reflection at its front, absorbs 9.8. With only the radiative loss of a perfect absorber with that gap, a film's efficiency would be 13.9%. That is as uncertain as the absorption near the edge.", "The shift exceeds the gap that it corrects, so the strength of the absorption near the edge is uncertain. Where that absorption is strong, the index is uncertain too, even at long wavelengths. In a magnet one shift for all transitions is crude, and those within an ion's own shell, which colour many such crystals, are missing.", "The remaining notes are on the crystal's structure and ground state.", "The magnetic order is undecided, since the lowest states are too close to rank with confidence."]}, "run_times": {"this_property": ["HSE06 single point with band energies (9 atoms, 32 k-points, bands at 4 k-points, spin-polarised): 62 s on 16 vCPUs (Intel Xeon).", "r²SCAN+U+rVV10 single point with independent-particle optics (9 atoms, 192 k-points, 96-point k-mesh for the optics, 91 bands, k·p interpolation between the k-points, spin-polarised): 69 s on 16 vCPUs (Intel Xeon).", "r²SCAN+U+rVV10 single point with independent-particle optics (9 atoms, 192 k-points, 1 k-point for the optics, 20 empty bands, spin-polarised): 70 s on 16 vCPUs (Intel Xeon).", "Together these used 54 vCPU-minutes."]}}